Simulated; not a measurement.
{"formula": "FeTiAsO6", "space_group": "P-31c", "property": "orbital make-up of the electronic states", "method": {"name": "r²SCAN+U (U = 2.5 eV on Fe and 1.4 eV on Ti), with Löwdin's projections of the states", "program": "our DFT code", "known_error": "In our tests on eleven compounds of Cr to Ni, VASP's U, which acts on other orbitals than our DFT code's, gave the d states 1 to 9 points more of the valence edge, in one made the lowest empty state another band's, and moved the d states' centre up by up to 0.4 eV and the anion's p down by up to 0.6 in the five where those were compared, while another choice of orbitals often changes a share by 10 to 60% of itself."}, "notes": ["Our DFT code projects the states on free atoms' orbitals, made orthogonal by Löwdin's method, and our own script averages over energy, so counts and shares are approximate.", "A shell's centre is the mean energy of the middle 80% of its filled states, over all its element's atoms, and its marks are the means around their 10% and 90% points. Its count includes its share of the bonds, so a formally empty shell has one too.", "What a shell has below the lowest energy that is counted, as in the 2s bands of N, O and F, is left out, so its count can be short.", "Energies are from the valence-band top, and states are counted down to −12 eV, or −17 for As 4s. A shell may have gaps between its marks, so its centre is a mean and needn't be a level. Weight in a distant band can pull a mark far out, and the centre too.", "The U lowers the filled states of the shell that it acts on and raises the empty ones, so these figures depend on its size.", "The shares of the highest filled and the lowest empty state are means over any states that are degenerate with them. Those within 0.3 eV can differ, since a flatter band nearby can outweigh that state.", "The rest of the states lies in shells that aren't named, such as most elements' outer s, or in no orbital, as between the atoms. Most metals' empty p shells aren't projected on, so their neighbours' counts and shares take in part of that weight.", "The remaining notes are on the crystal's structure and ground state.", "In our tests on oxides, the gap in r²SCAN with a U missed measured ones by 0.5 eV on average, and was about as often too wide as too narrow.", "r²SCAN+U can choose the wrong magnetic order, or give one to a crystal that really has none."], "values": {"filled_shells": {"Fe 3d": {"electrons_per_atom": 5.6, "centre_eV": -6.05, "lower_mark_eV": -7.2, "upper_mark_eV": -2.2}, "Ti 3d": {"electrons_per_atom": 1.8, "centre_eV": -3.23, "lower_mark_eV": -5.9, "upper_mark_eV": -1.0}, "As 4s": {"electrons_per_atom": 0.6, "centre_eV": -9.4, "lower_mark_eV": -9.6, "upper_mark_eV": -7.0}, "As 4p": {"electrons_per_atom": 1.1, "centre_eV": -5.56, "lower_mark_eV": -6.9, "upper_mark_eV": -3.7}, "O 2p": {"electrons_per_atom": 5.0, "centre_eV": -2.69, "lower_mark_eV": -6.1, "upper_mark_eV": -0.6}}, "shares_within_0.3_eV_of_the_valence_band_top_percent": {"O 2p": 94, "Fe 3d": 3, "Ti 3d": 2, "the rest": 1}, "shares_within_0.3_eV_of_the_conduction_band_bottom_percent": {"Fe 3d": 85, "O 2p": 7, "Ti 3d": 6, "As 4s": 1, "the rest": 1}, "shares_of_the_highest_filled_state_percent": {"O 2p": 98, "Fe 3d": 1, "the rest": 1}, "shares_of_the_lowest_empty_state_percent": {"Fe 3d": 79, "Ti 3d": 10, "O 2p": 6, "As 4s": 4, "the rest": 1}}, "structure": {"cell": {"a": 4.897, "c": 8.7}, "sites": [["Fe", "2b", 0, 0, 0], ["Ti", "2c", "1/3", "2/3", 0.25], ["As", "2d", "2/3", "1/3", 0.25], ["O", "12i", 0.0187, 0.3586, 0.633]], "relaxed_in": "r²SCAN+U (U = 2.5 eV on Fe and 1.4 eV on Ti)", "starting_structure": "a calculated one from the Alexandria database"}, "ground_state": {"method": "r²SCAN+U", "program": "our DFT code", "energy_above_hull_meV_per_atom": 70, "magnetic_order": "antiferromagnetic"}, "run_times": {"this_property": ["Our DFT code, r²SCAN+U single point with density of states (18 atoms, 108 k-points, 1,183-point k-mesh for the density of states, spin-polarised): 41 s on 16 vCPUs (AMD EPYC)."]}}